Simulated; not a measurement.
{"formula": "NaPbBr2Cl", "space_group": "Cmcm", "property": "relaxed structure and formation energy", "method": {"name": "r²SCAN+rVV10", "program": "dft"}, "notes": ["A learned potential took the relaxation's first steps, and DFT finished it. No distortion of lower symmetry was looked for, except any that an order of spins or orbitals brings, so the crystal may be unstable against one.", "The values with spin–orbit coupling rest on a further run, with no atom moved. All the others leave it out. In our tests on four compounds of Pb, formation energies lay 0.12 eV per atom below measured enthalpies on average without the coupling, and 0.03 below with it.", "The hull is built from a list of measured and predicted phases of these elements, in the same method. Most of those were relaxed by a learned potential and then loosely by DFT, which in a few left the potential's cell as it was.", "Without spin–orbit coupling, which lowers free atoms of Tl, Pb, Bi and Po, the cohesive energy is too high.", "The formation energy is relative to bcc Na, fcc Pb, solid Br₂ and Cl₂ molecules.", "Our list of phases has no other structure of this formula, so none was compared.", "Without spin–orbit coupling, the gap in r²SCAN+rVV10 of a halide of Tl or Pb is typically about 10% too narrow.", "With spin–orbit coupling a gap in r²SCAN+rVV10 is usually too narrow, so it needn't be nearer the real one than the gap without."], "values": {"formation_energy_eV_per_atom": -1.48, "energy_above_hull_meV_per_atom": 12, "cohesive_energy_eV_per_atom": 3.18, "band_gap_eV": 3.68, "gap_is_direct": false, "least_direct_gap_eV": 3.82, "density_g_per_cm3": 5.15, "volume_Å3_per_atom": 27.45, "magnetic_order": "none", "formation_energy_with_spin_orbit_eV_per_atom": -1.417, "band_gap_with_spin_orbit_eV": 3.1, "least_direct_gap_with_spin_orbit_eV": 3.27, "dimensions_of_bonding": 3, "is_polar": false, "nearest_neighbours_Å": {"Na–Cl": 2.7, "Pb–Cl": 2.88, "Na–Br": 2.94}, "neighbours": {"Na": "2 Cl at 2.70 Å and 4 Br at 2.94 Å [NaCl₂Br₄ octahedron, angles 82 to 98°]", "Pb": "2 Cl at 2.88 Å (93° apart) and 6 Br (4 at 3.22 and 2 at 3.23 Å)", "Br": "2 Na at 2.94 Å and 3 Pb (2 at 3.22 and 1 at 3.23 Å)", "Cl": "2 Na at 2.70 Å and 2 Pb at 2.88 Å"}, "lowest_mixture_of_other_formulas": [{"formula": "PbBr2", "space_group": "Pnma", "share_of_atoms": 0.6, "formation_energy_eV_per_atom": -1.055, "structure_is_from": "the Materials Project"}, {"formula": "NaCl", "space_group": "Fm-3m", "share_of_atoms": 0.4, "formation_energy_eV_per_atom": -2.147, "structure_is_from": "the Materials Project"}], "energy_above_that_mixture_meV_per_atom": 12}, "structure": {"cell": {"a": 4.189, "b": 13.649, "c": 9.604}, "sites": [["Na", "4a", 0, 0, 0], ["Pb", "4c", 0, 0.2643, 0.25], ["Br", "8f", 0, 0.3549, 0.5606], ["Cl", "4c", 0, 0.9097, 0.25]], "relaxed_in": "r²SCAN+rVV10", "before_relaxation": {"source": "a calculated one from the Alexandria database", "space_group": "Cmcm", "cell": {"a": 4.267, "b": 14.048, "c": 9.702}, "sites": [["Na", "4a", 0, 0, 0], ["Pb", "4c", 0, 0.265, 0.25], ["Br", "8f", 0, 0.3536, 0.5609], ["Cl", "4c", 0, 0.9062, 0.25]]}}, "notes_on_the_results": {"notes": ["Through its 4 Br and 2 Cl, Na shares edges with 2 Na and 6 Pb, and corners with 2 Na (Na–Cl–Na 126°) and 4 Pb. Through its 6 Br and 2 Cl, Pb shares faces with 2 Pb, edges with 6 Na and 4 Pb, and corners with 4 Na.", "No moments survive from a start with parallel spins.", "The band gap is indirect, from a point near k = (0.18, 0, 0) to the zone-boundary point k = (0, 1, 0). The least direct gap lies at the zone-boundary point k = (0, 1, 0). Here k is in the reciprocal axes of the conventional cell."], "on_the_method": {"known_error": "On compounds with a large volume per atom in our tests, it missed measured formation enthalpies by 0.06 eV per atom and volumes by 1.7% on average. Its competing phases and elements may have used any of our builds. Put on one zero, their energies agreed within 0.13 meV per atom in nine of ten, but about one magnetic run in fifty ended in another state."}}, "run_times": {"relaxation_and_ground_state": ["The learned potential PET-MAD, first guess at the structure, which DFT may not use (10 atoms): 14 s on 4 vCPUs (AMD EPYC).", "r²SCAN+rVV10 single point, 2 runs (10 atoms): 7 s (24 k-points) and 32 s (48 k-points, spin-polarised) on 4 vCPUs (Intel Xeon).", "r²SCAN+rVV10 relaxation (10 atoms, 48 k-points, 7 steps): 36 s on 4 vCPUs (Intel Xeon).", "r²SCAN+rVV10 relaxation (10 atoms, 144 k-points, 2 steps): 18 s on 16 vCPUs (Intel Xeon).", "r²SCAN+rVV10 single point with band energies (10 atoms, 48 k-points, bands at 63 k-points): 6 s on 16 vCPUs (Intel Xeon).", "r²SCAN+rVV10 single point with band energies (10 atoms, 48 k-points, bands at 18 k-points): 11 s on 4 vCPUs (Intel Xeon).", "r²SCAN+rVV10+SOC single point with band energies, 2 runs (10 atoms, 24 k-points): 9 s (bands at 13 k-points) and 19 s (with a search for the band edges over many further k-points) on 16 vCPUs (Intel Xeon).", "Together these used 21 vCPU-minutes."]}}